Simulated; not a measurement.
{"formula": "Sc5Ag3", "space_group": "P4/mmm", "property": "plasma frequency and Fermi velocity", "method": {"name": "r²SCAN", "program": "The DFT code and BoltzTraP2 26.3.1", "known_error": "In our tests on 28 metals, its plasma frequencies missed the measured ones by 13% in the median and were mostly too high, most of all in the magnets Fe and FeSn, at 1.7 and 2.6 times the measured."}, "notes": ["BoltzTraP2 interpolated the bands from 1155 irreducible k-points. The sums over the Fermi surface are at 300 K, without spin–orbit coupling. The plasma frequency is Drude's, unscreened. All electrons are taken to have one mean free path λ, which isn't calculated. Correlations that make electrons heavier are left out.", "These are the figures of the magnetic order that is given, and can change much with that order.", "The remaining notes are on the crystal's structure and ground state.", "r²SCAN can give a metal moments that are too large, or that the real one lacks, and can choose the wrong order."], "caution": "The crystal's structure or ground state is in some doubt; see the notes after the results.", "structure": {"cell": {"a": 3.394, "c": 14.721}, "sites": [["Sc", "1a", 0, 0, 0], ["Sc", "2g", 0, 0, 0.2342], ["Sc", "2h", 0.5, 0.5, 0.3826], ["Ag", "1b", 0, 0, 0.5], ["Ag", "2h", 0.5, 0.5, 0.1202]], "relaxed_in": "r²SCAN", "starting_structure": "a calculated one from the Alexandria database"}, "values": {"plasma_frequency_eV": 3.25, "rms_fermi_velocity_1e5_m_per_s": 3.66, "resistivity_times_mean_free_path_1e-16_ohm_m2": 18.9, "lowest_plasma_frequency_eV": 1.14, "highest_plasma_frequency_eV": 3.9, "resistivity_times_mean_free_path_along_best_axis_1e-16_ohm_m2": 13.4, "resistivity_times_mean_free_path_along_worst_axis_1e-16_ohm_m2": 112}, "ground_state": {"method": "r²SCAN", "program": "dft", "energy_above_hull_meV_per_atom": 25, "magnetic_order": "antiferromagnetic", "kind_of_order_is_decided_in_this_method": false}, "notes_on_the_results": {"notes": ["The plasma frequency is 3.90 eV in the ab plane and 1.14 along c, with a root mean square of 3.25. On their own k-mesh, these sums have 0.64 states per eV and atom at the Fermi level.", "The resistivity times λ is 13.4 × 10⁻¹⁶ Ω m² in the ab plane and 112 along c, with a harmonic mean of 18.9.", "The remaining notes are on the crystal's structure and ground state.", "The magnetic order is undecided, since the lowest states are too close to rank with confidence."]}, "run_times": {"this_property": ["r²SCAN single point with band energies, 10 runs (16 atoms, 256 k-points, spin-polarised): from 36 s (bands at 42 k-points) to 2.0 min (bands at 320 k-points) on 16 vCPUs (AMD EPYC), summing to 14 min.", "BoltzTraP2, band interpolation and Boltzmann transport, 5 runs (16 atoms, 26 bands): from 4 s (42 irreducible k-points) to 26 s (1,155 irreducible k-points) on 4 vCPUs (AMD EPYC), summing to 48 s.", "Together these used 3.7 vCPU-hours."]}}